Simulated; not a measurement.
{"formula": "YNi3Cu9", "space_group": "C2/m", "property": "orbital make-up of the electronic states", "method": {"name": "r²SCAN, with Löwdin's projections of the states", "program": "our DFT code", "known_error": "In our tests on 61 crystals, our DFT code and VASP agreed within 0.05 eV on a centre and 1 point on a share nine times in ten, but another choice of orbitals often changes a share by 10 to 60% of itself, and typically moves a centre by 0.1 eV, or by 0.3 for an early metal's d and 0.7 for a metal's p."}, "notes": ["Our DFT code projects the states on free atoms' orbitals, made orthogonal by Löwdin's method, and our own script averages over energy, so counts and shares are approximate.", "A shell's centre is the mean energy of the middle 80% of its filled states, over all its element's atoms, and its marks are the means around their 10% and 90% points. Its count includes its share of the bonds, so a formally empty shell has one too.", "Energies are from the Fermi level, and states are counted down to −12 eV, or −17 for Y 4d. A shell may have gaps between its marks, so its centre is a mean and needn't be a level. Weight in a distant band can pull a mark far out, and the centre too.", "Densities of states are of both spins, and are converged to about 5%, except beside narrow peaks and in dips. Those at the Fermi level are averaged over about 0.1 eV, so beside a steep edge they take in its tail.", "The rest of the states lies in shells that aren't named, such as most elements' outer s, or in no orbital, as between the atoms. Most metals' empty p shells aren't projected on, so their neighbours' counts and shares take in part of that weight.", "The d shell of Y is wide enough to take in part of the neighbours' states, so its weight in the filled states and at the Fermi level can be too high."], "structure": {"cell": {"a": 4.768, "b": 11.694, "c": 6.288, "beta": 111.27}, "sites": [["Y", "2a", 0, 0, 0], ["Ni", "2c", 0, 0, 0.5], ["Ni", "4e", 0.25, 0.25, 0], ["Cu", "2d", 0, 0.5, 0.5], ["Cu", "8j", 0.1112, 0.3879, 0.2229], ["Cu", "8j", 0.1648, 0.1776, 0.3511]], "relaxed_in": "r²SCAN", "starting_structure": "a calculated one from the Alexandria database"}, "values": {"filled_shells": {"Y 4d": {"electrons_per_atom": 2.2, "centre_eV": -3.15, "lower_mark_eV": -5.7, "upper_mark_eV": -0.7}, "Ni 3d": {"electrons_per_atom": 9.0, "centre_eV": -1.7, "lower_mark_eV": -3.8, "upper_mark_eV": -0.6}, "Cu 3d": {"electrons_per_atom": 9.8, "centre_eV": -3.1, "lower_mark_eV": -4.4, "upper_mark_eV": -1.7}}, "states_at_the_fermi_level_per_eV_per_atom": 0.45, "mean_states_per_eV_per_atom_in_ranges_from_the_fermi_level": {"−1.5 to 0 eV": 1.22, "−0.3 to 0 eV": 0.48, "0 to 0.3 eV": 0.46, "0 to 1.5 eV": 0.44}, "shares_at_the_fermi_level_percent": {"Ni 3d": 36, "Cu 3d": 18, "Y 4d": 9, "the rest": 37}, "states_at_the_fermi_level_per_eV_per_atom_of_its_element": {"Y 4d": 0.51, "Ni 3d": 0.71, "Cu 3d": 0.12}}, "ground_state": {"method": "r²SCAN", "program": "our DFT code", "energy_above_hull_meV_per_atom": 30, "magnetic_order": "none"}, "notes_on_the_results": {"notes": ["Within 1.5 eV of the Fermi level the density of states, per eV and atom and averaged over about 0.1 eV, is highest (2.09) at −1.05 eV. Within 1.5 eV of the Fermi level it is lowest (0.33) at +0.60 eV."]}, "run_times": {"this_property": ["Our DFT code, r²SCAN single point with density of states (13 atoms, 486 k-points, 2,816-point k-mesh for the density of states): 1.8 min on 16 vCPUs (AMD EPYC)."]}}